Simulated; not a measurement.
{"formula": "Ca2AuZn5", "space_group": "Cmcm", "property": "electric field gradients and quadrupole couplings", "method": {"name": "r²SCAN", "program": "dft", "known_error": "These runs use's own PAW data, which differ from the ground state's."}, "notes": ["The gradients are for atoms at rest. Vzz is the tensor's principal value of largest size. A coupling is the size of eQVzz/h, for the isotope's tabulated quadrupole moment Q (Stone, IAEA, INDC(NDS)-0833, 2021). A site's number counts its element's sites in the structure's order.", "Spin–orbit coupling is left out, which can move the gradients at and beside Au. In our tests it moved some heavy elements' by next to nothing, and Bi's in Bi₂Se₃ by over half."], "caution": "Some of these results are doubtful; see the notes after them.", "structure": {"cell": {"a": 4.322, "b": 16.119, "c": 9.009}, "sites": [["Ca", "4a", 0, 0, 0], ["Ca", "4c", 0, 0.1967, 0.25], ["Au", "4c", 0, 0.556, 0.25], ["Zn", "4c", 0, 0.3956, 0.25], ["Zn", "8f", 0, 0.1846, 0.6118], ["Zn", "8f", 0, 0.344, 0.5188]], "relaxed_in": "r²SCAN", "starting_structure": "a calculated one from the Alexandria database"}, "values": {"sites": {"Ca1": {"Vzz_1e21_V_per_m2": 1.16, "asymmetry": 0.87, "isotope": "43Ca", "quadrupole_coupling_size_MHz": 1.15, "highest_NQR_line_MHz": 0.226}, "Ca2": {"Vzz_1e21_V_per_m2": -1.43, "asymmetry": 0.17, "isotope": "43Ca", "quadrupole_coupling_size_MHz": 1.41, "highest_NQR_line_MHz": 0.301}, "Au": {"Vzz_1e21_V_per_m2": 29.3, "asymmetry": 0.58, "Vzz_axis": "along a", "isotope": "197Au", "quadrupole_coupling_size_MHz": 387, "highest_NQR_line_MHz": 204}, "Zn1": {"Vzz_1e21_V_per_m2": 2.56, "asymmetry": 0.96, "isotope": "67Zn", "quadrupole_coupling_size_MHz": 7.55, "highest_NQR_line_MHz": 2.01}, "Zn2": {"Vzz_1e21_V_per_m2": 3.87, "asymmetry": 0.21, "isotope": "67Zn", "quadrupole_coupling_size_MHz": 11.4, "highest_NQR_line_MHz": 3.4}, "Zn3": {"Vzz_1e21_V_per_m2": 3.31, "asymmetry": 0.13, "isotope": "67Zn", "quadrupole_coupling_size_MHz": 9.77, "highest_NQR_line_MHz": 2.92}}}, "ground_state": {"method": "r²SCAN", "program": "dft", "energy_above_hull_meV_per_atom": 28, "magnetic_order": "none"}, "notes_on_the_results": {"notes": ["By Löwdin's projections in the DFT code, Au's d orbitals hold 9.74 electrons, and dxy + dx²−y² − (dxz + dyz)/2 − dz² is −0.01, with z along the axis of Vzz. These counts move charge from anions to cations, so they compare only between sites with like neighbours, and to about 0.03 electron. A positive imbalance makes Vzz more positive, but uneven p orbitals, which aren't counted, often outweigh it.", "The gradient at Au is less sure than the known error says. Those of linear gold(I) were 11 to 38% too small, and those of square-planar gold(III) up to 1.9 mm/s off, most of all where the measured one is near zero.", "At Ca1, Ca2, Zn1, Zn2 and Zn3, a coarser mesh of k-points may change the gradient by up to a quarter, or by 0.04 × 10²¹ V/m² where it is small.", "Where the asymmetry is near 1, Vzz's sign and axis say little."]}, "run_times": {"this_property": ["r²SCAN single point with electric field gradients (16 atoms, 600 k-points): 83 s on 4 vCPUs (Intel Xeon).", "r²SCAN single point with electric field gradients on a coarser k-mesh as a check (16 atoms, 270 k-points): 69 s on 4 vCPUs (Intel Xeon).", "r²SCAN single point (16 atoms, 270 k-points): 23 s on 16 vCPUs (AMD EPYC).", "Together these used 16 vCPU-minutes."]}}